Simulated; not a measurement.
{"material": "amorphous SiO₂/largely crystalline HfO₂ with an oxide layer of 75% P and 25% Pa", "family": "dipole layers between amorphous silica and largely crystalline hafnia", "design": {"dopant": "P", "codopant": "Pa", "share": 25}, "added_cations_1e14_per_cm2": {"P": 5.44, "Pa": 1.81}, "method": "Learned potentials made this structure. NEP89 quenched the two films, and PET-MAD relaxed them, and then, with every mass set to 25 u, melted the middle of the stack at 5000 K, held it at 3200 K for 4.5 ps, cooled it to 1400 K in 9 ps and then to 100 K, and relaxed it. r²SCAN at 500 eV (PAW, Γ point, dipole correction) then relaxed it for up to 12 steps, towards 0.12 eV/Å. Atoms tagged 0 stayed where the potentials put them, and those tagged 2 moved as one body. The undoped stacks' and crystalline oxides' values were calculated beforehand in the DFT code, with the same PAW files. A threshold shift is the vacuum step of a blank, which is the same stack with a layer of HfO₂, less this stack's. In trials with P alone, no chain of bonds joined the silica to the hafnia in 3 of 16 cells. The shift of such a cell is that of two separate faces with the oxide between them, and not of a bonded gate stack.", "check_against_measurements": "This method missed its check: for six elements, differences between mean shifts were 0.32 V off, where 0.25 was allowed and predicting no change gives 0.44. That supports a large change's direction, and not its size. The other quantities are unchecked. No measured shift was compared for P. No measured shift was compared for Pa.", "limits": "There is no silicon channel, gate metal or fixed charge, and the layer was put at the interface by hand. The potentials have no explicit long-range electrostatics. PET-MAD's energies favour large dipoles more than r²SCAN's do, so it probably exaggerates differences between layers. The slab's free faces can set its gap. The melt's height is fixed by an assumed volume for each oxide, which the added thickness mostly repeats.", "note": "This is one small glass. Its step scatters from glass to glass by 0.6 to 1.2 V, depending on the layer, so only the mean of many is a prediction. A state's shares are as the DFT code divides it among the atoms, and another division would give other shares.", "zero_of_the_shifts": "The blank only adds HfO₂ to HfO₂, which should shift nothing, yet its vacuum step lies 0.26 ± 0.05 V from that of the stack with no layer, for an unknown cause. So the zero of these shifts is unsure by about that much, and those from the blank were mostly more negative than the measured ones.", "threshold_shift_of_all_cells_V": {"mean": -0.594, "standard_error": 0.094, "cells": 126, "mean_from_the_stack_with_no_layer": -0.326}, "r2SCAN": {"vacuum_step_hafnia_less_silica_eV": -0.034, "slab_gap_eV": 2.947, "highest_filled_state_shares": {"O": 0.84, "Si": 0.0, "Hf": 0.04, "P": 0.0, "Pa": 0.12}, "lowest_empty_state_shares": {"O": 0.1, "Si": 0.0, "Hf": 0.0, "P": 0.0, "Pa": 0.9}, "threshold_shift_V": -0.964, "largest_force_left_eV_per_angstrom": 0.088, "dopants": {"P": {"effective_coordination_number": 3.92, "oxygen_bond_angstrom": 1.536, "share_of_its_oxygens_on_Si": 0.22, "share_of_its_oxygens_on_Hf": 0.61}, "Pa": {"effective_coordination_number": 5.02, "oxygen_bond_angstrom": 2.121, "share_of_its_oxygens_on_Si": 0.09, "share_of_its_oxygens_on_Hf": 0.82}}, "Si_O_Si_bridges": 44, "oxygens_on_one_Si": 8, "O_O_bonds": 0}, "structure_from_the_learned_potentials": {"cell_angstrom": [10.5, 10.5, 30.0], "elements": "O O Si Si Si Si O Si O O O Si O O O O O O O O Si Si Si Si O O O O O O O Si O O O O O O Si O Si O O O Si Si Si Si O O Si Si Si O O O Si O O O O O O Si Si Si O O O O O O Hf O O O Hf O Hf O O Hf Hf O Hf O O O O Hf O Hf Hf O O O O O O O O O O O O O O O O Hf O O Hf Hf O Hf O O O O Hf Hf Hf O Hf Hf Hf Hf O O O O O O Hf O O O O Hf Hf O O Hf P P P O P O O O O O O O O O O O O P O O O O P O O Pa O Pa", "tags": "0100001111100111010100100100001000100110110110111110111110110001001100001121112222212221222111221122212121111112122221121212122112112221121121211111111111111111111111111111", "positions_angstrom": [[1.488, 1.186, 6.845], [3.463, 1.264, 9.973], [5.208, 3.607, 6.189], [2.001, 6.512, 8.41], [0.108, 1.765, 7.539], [2.524, 10.424, 6.619], [8.521, 2.133, 10.47], [9.254, 9.794, 13.639], [3.956, 3.04, 11.83], [5.26, 9.612, 14.968], [6.109, 1.532, 10.485], [10.142, 4.735, 7.839], [2.964, 9.984, 8.138], [8.572, 7.561, 10.383], [4.915, 9.62, 10.021], [7.653, 9.692, 13.959], [0.076, 7.246, 5.045], [3.938, 6.325, 14.631], [6.92, 10.474, 6.058], [0.768, 2.33, 14.117], [5.449, 0.636, 6.391], [6.545, 5.991, 6.331], [3.958, 4.591, 11.423], [3.738, 6.014, 6.054], [5.057, 3.62, 7.805], [6.752, 3.984, 9.83], [7.717, 6.801, 5.575], [5.443, 2.107, 5.712], [2.614, 6.814, 5.221], [1.752, 9.341, 5.687], [2.481, 7.176, 9.798], [5.653, 4.68, 8.869], [9.348, 0.839, 7.03], [1.266, 7.563, 7.414], [9.875, 9.494, 10.331], [9.539, 5.99, 7.019], [3.376, 6.123, 7.639], [7.27, 9.774, 10.945], [9.916, 2.831, 10.112], [9.103, 8.836, 6.16], [5.831, 0.026, 11.025], [0.25, 1.828, 9.139], [10.342, 3.314, 7.059], [9.923, 0.54, 12.796], [7.088, 2.767, 10.826], [9.23, 7.217, 5.975], [3.551, 1.465, 11.595], [6.5, 8.668, 14.59], [4.472, 5.015, 9.946], [9.523, 4.205, 9.298], [0.605, 1.668, 12.628], [4.172, 0.146, 9.016], [2.216, 6.78, 11.338], [7.049, 3.237, 12.372], [0.222, 2.823, 11.537], [0.669, 7.174, 11.499], [9.873, 8.11, 11.273], [7.96, 9.428, 8.255], [2.103, 1.129, 12.264], [9.535, 8.453, 12.805], [6.523, 4.466, 5.763], [3.907, 4.44, 5.626], [3.986, 0.092, 5.872], [8.314, 9.136, 9.83], [1.427, 7.761, 5.797], [8.323, 10.082, 6.828], [4.892, 5.48, 12.481], [2.451, 5.191, 11.563], [5.176, 6.732, 5.864], [1.083, 5.178, 8.45], [6.45, 5.825, 7.981], [5.37, 0.556, 8.011], [7.305, 1.572, 20.779], [7.832, 3.587, 20.092], [7.476, 4.328, 23.132], [2.274, 7.887, 20.976], [7.29, 3.398, 14.326], [5.504, 2.826, 20.355], [7.477, 8.109, 24.511], [0.481, 6.863, 22.93], [3.976, 4.334, 23.142], [5.727, 5.445, 23.416], [3.975, 8.112, 24.517], [5.716, 7.672, 13.38], [5.727, 0.201, 23.424], [0.477, 4.333, 23.142], [9.226, 1.563, 24.904], [3.898, 8.379, 19.253], [2.226, 1.568, 24.911], [3.976, 2.864, 24.535], [5.727, 1.565, 24.902], [0.326, 7.225, 20.83], [7.513, 6.736, 20.765], [0.284, 9.238, 20.715], [2.227, 9.26, 24.948], [2.226, 4.013, 24.955], [0.807, 7.866, 18.558], [5.756, 9.691, 17.673], [9.223, 4.009, 24.953], [0.479, 9.587, 23.132], [3.969, 1.615, 22.948], [7.776, 5.088, 15.006], [2.225, 6.818, 24.895], [5.59, 0.453, 21.324], [7.475, 1.611, 22.946], [5.714, 5.479, 21.142], [9.383, 5.647, 21.329], [4.089, 5.593, 18.99], [0.019, 3.836, 16.017], [7.683, 6.042, 16.754], [3.952, 0.528, 19.19], [3.964, 6.863, 22.931], [5.502, 9.635, 19.662], [0.478, 8.11, 24.516], [5.729, 9.256, 24.943], [2.227, 0.206, 23.429], [7.477, 9.583, 23.125], [2.506, 0.282, 21.352], [7.229, 6.051, 18.93], [3.975, 9.588, 23.132], [3.84, 1.798, 20.829], [0.476, 2.864, 24.536], [4.006, 6.843, 20.663], [9.228, 6.813, 24.884], [0.772, 4.06, 20.716], [9.226, 5.444, 23.416], [2.226, 5.45, 23.42], [5.852, 4.49, 19.093], [3.7, 7.895, 16.642], [5.73, 4.01, 24.954], [5.747, 5.474, 17.02], [7.348, 10.276, 19.718], [5.725, 6.816, 24.882], [0.478, 1.615, 22.949], [7.476, 2.862, 24.532], [2.062, 5.469, 21.337], [9.082, 0.712, 21.277], [9.225, 9.254, 24.941], [5.67, 2.85, 15.285], [9.363, 10.102, 19.551], [9.228, 0.2, 23.425], [5.836, 7.978, 20.793], [7.475, 6.857, 22.928], [3.784, 5.908, 16.829], [4.562, 2.859, 16.381], [0.562, 6.467, 17.956], [4.465, 6.753, 13.311], [9.571, 9.8, 17.422], [0.087, 10.262, 16.412], [1.722, 5.98, 17.121], [8.88, 8.022, 20.143], [8.048, 3.928, 17.656], [1.538, 9.881, 16.622], [5.183, 2.969, 17.772], [0.051, 1.344, 16.326], [8.403, 1.667, 18.788], [2.292, 2.95, 20.439], [3.337, 7.451, 12.399], [9.702, 6.409, 17.274], [0.663, 0.55, 19.079], [0.565, 5.691, 19.336], [8.685, 3.179, 18.823], [3.57, 3.985, 16.122], [8.87, 2.284, 14.784], [10.156, 3.384, 19.139], [3.843, 1.515, 16.228], [10.304, 2.572, 15.342], [10.137, 9.731, 15.014], [4.72, 0.444, 12.196], [2.053, 9.693, 19.559], [7.142, 7.709, 15.708], [4.006, 9.865, 16.682]]}, "structure_after_r2SCAN": {"cell_angstrom": [10.5, 10.5, 30.0], "elements": "O O Si Si Si Si O Si O O O Si O O O O O O O O Si Si Si Si O O O O O O O Si O O O O O O Si O Si O O O Si Si Si Si O O Si Si Si O O O Si O O O O O O Si Si Si O O O O O O Hf O O O Hf O Hf O O Hf Hf O Hf O O O O Hf O Hf Hf O O O O O O O O O O O O O O O O Hf O O Hf Hf O Hf O O O O Hf Hf Hf O Hf Hf Hf Hf O O O O O O Hf O O O O Hf Hf O O Hf P P P O P O O O O O O O O O O O O P O O O O P O O Pa O Pa", "tags": "0100001111100111010100100100001000100110110110111110111110110001001100001121112222212221222111221122212121111112122221121212122112112221121121211111111111111111111111111111", "positions_angstrom": [[1.488, 1.186, 6.845], [3.47, 1.307, 9.938], [5.208, 3.607, 6.189], [2.001, 6.512, 8.41], [0.108, 1.765, 7.539], [2.524, 10.424, 6.619], [8.522, 2.266, 10.626], [9.166, 10.08, 13.526], [3.926, 3.154, 11.792], [5.095, 10.036, 14.71], [6.127, 1.608, 10.453], [10.142, 4.735, 7.839], [2.964, 9.984, 8.138], [8.552, 7.64, 10.446], [4.918, 9.662, 10.045], [7.545, 10.026, 13.74], [0.076, 7.246, 5.045], [3.892, 6.576, 14.484], [6.92, 10.474, 6.058], [0.73, 2.542, 14.022], [5.449, 0.636, 6.391], [6.545, 5.991, 6.331], [3.952, 4.716, 11.412], [3.738, 6.014, 6.054], [5.057, 3.62, 7.805], [6.782, 4.024, 9.791], [7.717, 6.801, 5.575], [5.443, 2.107, 5.712], [2.614, 6.814, 5.221], [1.752, 9.341, 5.687], [2.427, 7.234, 9.771], [5.653, 4.68, 8.869], [9.348, 0.839, 7.03], [1.266, 7.563, 7.414], [9.867, 9.563, 10.305], [9.539, 5.99, 7.019], [3.376, 6.123, 7.639], [7.268, 9.862, 10.916], [9.893, 2.898, 10.108], [9.103, 8.836, 6.16], [5.833, 0.117, 11.013], [0.166, 1.836, 9.141], [10.342, 3.314, 7.059], [9.891, 0.762, 12.647], [7.052, 2.865, 10.869], [9.23, 7.217, 5.975], [3.544, 1.572, 11.555], [6.337, 9.08, 14.404], [4.465, 5.05, 9.916], [9.484, 4.242, 9.267], [0.608, 1.849, 12.556], [4.172, 0.146, 9.016], [2.172, 6.89, 11.322], [6.842, 3.423, 12.36], [0.312, 3.001, 11.443], [0.639, 7.289, 11.536], [9.85, 8.228, 11.313], [7.96, 9.428, 8.255], [2.098, 1.247, 12.24], [9.525, 8.676, 12.822], [6.523, 4.466, 5.763], [3.907, 4.44, 5.626], [3.986, 0.092, 5.872], [8.306, 9.188, 9.836], [1.427, 7.761, 5.797], [8.323, 10.082, 6.828], [4.893, 5.693, 12.394], [2.447, 5.314, 11.564], [5.176, 6.732, 5.864], [1.083, 5.178, 8.45], [6.45, 5.825, 7.981], [5.37, 0.556, 8.011], [6.806, 2.341, 20.552], [7.347, 4.239, 19.699], [6.964, 5.214, 22.892], [1.845, 8.751, 20.746], [7.078, 3.818, 14.289], [5.042, 3.662, 20.325], [6.965, 8.994, 24.27], [-0.031, 7.748, 22.689], [3.464, 5.219, 22.901], [5.215, 6.33, 23.175], [3.463, 8.997, 24.276], [5.643, 7.974, 13.218], [5.215, 1.086, 23.183], [-0.035, 5.218, 22.901], [8.714, 2.448, 24.663], [3.4, 9.147, 18.848], [1.714, 2.453, 24.67], [3.464, 3.749, 24.294], [5.215, 2.45, 24.661], [-0.115, 7.97, 20.558], [7.054, 7.548, 20.527], [-0.218, 9.969, 20.465], [1.715, 10.146, 24.707], [1.714, 4.898, 24.714], [0.411, 8.474, 18.404], [5.351, 10.341, 17.442], [8.711, 4.894, 24.712], [-0.033, 10.472, 22.891], [3.457, 2.5, 22.708], [7.412, 5.587, 14.792], [1.713, 7.703, 24.654], [5.081, 1.244, 21.088], [6.963, 2.496, 22.706], [5.225, 6.31, 20.906], [8.857, 6.492, 21.097], [3.619, 6.317, 18.772], [0.018, 4.32, 15.686], [7.364, 6.522, 16.599], [3.445, 1.273, 18.997], [3.452, 7.748, 22.69], [4.991, 10.417, 19.417], [-0.034, 8.996, 24.275], [5.217, 10.142, 24.702], [1.715, 1.092, 23.188], [6.965, 10.468, 22.884], [1.956, 1.161, 21.117], [6.889, 6.652, 18.752], [3.463, 10.473, 22.891], [3.364, 2.583, 20.606], [-0.036, 3.749, 24.295], [3.503, 7.661, 20.369], [8.716, 7.698, 24.643], [0.312, 4.796, 20.574], [8.714, 6.329, 23.175], [1.714, 6.336, 23.179], [5.382, 5.233, 19.019], [3.386, 8.354, 16.197], [5.218, 4.895, 24.713], [5.389, 6.014, 16.916], [6.826, 11.07, 19.497], [5.213, 7.701, 24.641], [-0.034, 2.5, 22.708], [6.964, 3.747, 24.291], [1.515, 6.352, 21.083], [8.58, 1.503, 21.047], [8.713, 10.139, 24.7], [5.458, 3.348, 15.29], [8.849, 10.86, 19.334], [8.716, 1.086, 23.184], [5.31, 8.763, 20.507], [6.963, 7.742, 22.687], [3.421, 6.402, 16.642], [4.305, 3.352, 16.344], [0.169, 7.09, 17.755], [4.445, 6.994, 13.181], [9.175, 10.344, 17.242], [-0.215, 10.777, 16.337], [1.364, 6.602, 16.967], [8.349, 8.816, 19.838], [7.969, 4.536, 17.281], [1.232, 10.421, 16.658], [4.877, 3.545, 17.745], [-0.236, 1.849, 16.2], [8.006, 2.302, 18.463], [1.894, 3.837, 20.236], [3.309, 7.648, 12.265], [9.363, 7.062, 16.977], [0.139, 1.296, 18.823], [0.017, 6.298, 19.099], [8.335, 3.787, 18.546], [3.272, 4.434, 16.034], [8.787, 2.815, 14.516], [9.738, 3.94, 19.098], [3.62, 1.986, 16.158], [10.204, 3.021, 15.129], [9.987, 10.164, 14.93], [4.712, 0.562, 12.157], [1.557, 10.506, 19.359], [6.913, 8.205, 15.596], [3.71, 10.297, 16.337]]}, "run_times": ["melt and quench of 2 cells with the learned potential PET-MAD, 64 runs (172 atoms): 2,131 to 17,304 s each on 4 vCPUs (AMD EPYC, Intel Xeon).", "r²SCAN relaxation, 128 runs (172 atoms): 285 to 2,963 s each on 16 vCPUs (AMD EPYC, Intel Xeon).", "HSE06 single point, 4 runs (172 atoms): 396 to 627 s each on 16 vCPUs (AMD EPYC)."]}